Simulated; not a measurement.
{"formula": "YAuS2", "space_group": "Pnma", "property": "elastic stiffness", "method": {"name": "r²SCAN, from the stresses under strains of about 1% with the atoms relaxed, at 0 K", "program": "dft", "known_error": "In our tests of r²SCAN on semiconductors and insulators without moments, the bulk modulus was typically 6% from the measured one (167 crystals), and the shear modulus 4%, mostly too high (57)."}, "notes": ["The constants are the independent ones, in Voigt's notation, with x along a and y in the plane of a and b.", "The first three moduli are a polycrystal's, as Hill's means of Reuss's and Voigt's bounds, and they give the sound speeds and the Debye temperature. The hydrostatic bulk modulus is a single crystal's, in the limit of zero pressure. The minimum conductivity is Cahill's estimate of what vibrations alone would carry in the same solid fully disordered, at high temperature, and isn't the crystal's.", "An elastically stable crystal can still have unstable vibrations.", "The values leave out spin–orbit coupling.", "The remaining notes are on the crystal's structure and ground state.", "The gap in r²SCAN is typically 20 to 30% too narrow, by our tests."], "caution": "Some of these results are doubtful; see the notes after them.", "structure": {"cell": {"a": 12.948, "b": 4.11, "c": 7.221}, "sites": [["Y", "4c", 0.1449, 0.25, 0.0169], ["Au", "4c", 0.3972, 0.25, 0.0233], ["S", "4c", 0.2993, 0.25, 0.7549], ["S", "4c", 0.4499, 0.25, 0.3277]], "relaxed_in": "r²SCAN", "starting_structure": "a calculated one from the Open Quantum Materials Database"}, "values": {"bulk_modulus_GPa": 53.8, "shear_modulus_GPa": 15.4, "young_modulus_GPa": 42.2, "poisson_ratio": 0.37, "elastically_stable": true, "elastic_constants_GPa": {"C11": 67.6, "C12": 33.2, "C13": 59.8, "C22": 76.3, "C23": 35.9, "C33": 97.7, "C44": 6.1, "C55": 24.6, "C66": 21.1}, "density_g_per_cm3": 6.05, "hydrostatic_bulk_modulus_GPa": 52.1, "bulk_modulus_bounds_GPa": [52.1, 55.5], "shear_modulus_bounds_GPa": [13.0, 17.9], "universal_anisotropy_index": 2.0, "bulk_over_shear_modulus": 3.49, "young_moduli_along_x_y_z_GPa": [29.0, 59.0, 44.1], "linear_compressibilities_along_x_y_z_per_TPa": [9.5, 8.33, 1.36], "longitudinal_sound_speed_km_per_s": 3.51, "transverse_sound_speed_km_per_s": 1.6, "mean_sound_speed_km_per_s": 1.8, "debye_temperature_K": 186, "minimum_lattice_thermal_conductivity_W_per_m_K": 0.45}, "ground_state": {"method": "r²SCAN", "program": "dft", "energy_above_hull_meV_per_atom": 32, "magnetic_order": "none"}, "notes_on_the_results": {"notes": ["The crystal is so anisotropic that its polycrystal's shear modulus, and what follows from that, is only a rough guide."]}, "run_times": {"this_property": ["r²SCAN relaxation in a fixed cell for the elastic constants, 7 runs (16 atoms, 60 k-points): from 8 s (1 step) to 20 s (6 steps) on 16 vCPUs (AMD EPYC), summing to 1.8 min."]}}